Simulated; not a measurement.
{"formula": "PbZrO4", "space_group": "I4_1md", "property": "electronic permittivity and Born charges", "method": {"name": "HSE06 perturbation theory, with the ions held, on the structure from r²SCAN", "program": "dft", "known_error": "In our tests of HSE06 on 19 crystals without moments, the electronic permittivity was typically 2% from the measured one, and at worst 35% too low."}, "notes": ["The indices and the reflectance, at normal incidence, hold well below the gap and above the vibrations, and the polarisability is by Clausius and Mossotti's relation. A single permittivity is a mean over directions, and the single index and the reflectance follow from the mean electronic permittivity. The principal indices are listed lowest first, and the birefringence is their spread.", "Tensors have x along a and y in the plane of a and b, and a Born tensor is that of the atom at its site's listed position, with a row for each direction of the field. An element's sites are numbered in the structure's order.", "The structure's stability wasn't tested in HSE06.", "The values leave out spin–orbit coupling.", "The remaining notes are on the crystal's structure and ground state.", "The gap in r²SCAN is typically 20 to 30% too narrow, by our tests."], "caution": "Some of these results are doubtful; see the notes after them.", "values": {"electronic_permittivity": 4.94, "refractive_index": 2.22, "principal_refractive_indices": [2.181, 2.181, 2.306], "birefringence": 0.125, "reflectance_below_the_gap": 0.144, "electronic_polarisability_Å3_per_formula_unit": 11.0, "electronic_permittivity_tensor": [[4.76, 0, 0], [0, 4.76, 0], [0, 0, 5.32]], "born_charges_e": [{"site": "Pb", "mean": 4.74, "tensor": [[4.12, 0, 0], [0, 5.07, 0], [0, 0, 5.03]]}, {"site": "Zr", "mean": 5.88, "tensor": [[4.84, 0, 0], [0, 6.18, 0], [0, 0, 6.63]]}, {"site": "O1", "mean": -2.73, "tensor": [[-1.33, 0, 0], [0, -3.96, -0.31], [0, -0.39, -2.91]]}, {"site": "O2", "mean": -2.58, "tensor": [[-1.42, 0, 0], [0, -3.39, 0.29], [0, 0.34, -2.92]]}]}, "structure": {"cell": {"a": 6.94, "c": 6.709}, "sites": [["Pb", "4a", 0, 0, 0], ["Zr", "4a", 0, 0, 0.4937], ["O", "8b", 0, 0.3033, 0.5061], ["O", "8b", 0, 0.3074, 0.9905]], "relaxed_in": "r²SCAN", "starting_structure": "a calculated one from the Alexandria database"}, "ground_state": {"method": "r²SCAN", "program": "dft", "energy_above_hull_meV_per_atom": 67, "magnetic_order": "none"}, "notes_on_the_results": {"notes": ["Where the gap without exact exchange is narrow or closed, as it is here, HSE06's electronic permittivity can be far off. In our test on PbS, as HSE06 relaxed it, it was 24% too low.", "The remaining notes are on the crystal's structure and ground state.", "Another structure of this formula, one built by analogy with a form of ZrGeO₄, in space group I4_1/a, lies 20 meV per atom below the crystal."]}, "run_times": {"this_property": ["HSE06 single point (12 atoms, 4×4×4 k-mesh): 16 s on 16 vCPUs (AMD EPYC).", "HSE06 DFPT permittivity and Born charges with their ground state (12 atoms, 4×4×4 k-mesh, further k-points of its own for the field's response): 60 s on 16 vCPUs (AMD EPYC).", "Together these used 20 vCPU-minutes."]}}